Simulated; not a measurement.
{"formula": "Mg13Co", "space_group": "C2/m", "property": "surface energy and work function", "of": {"face": "(0 0 1)", "termination": "half a plane of Mg, with Mg at 0.46 Å and 2 Mg at 1.07 Å beneath it as cut"}, "method": {"name": "r²SCAN on a slab", "program": "dft", "known_error": "In our r²SCAN tests on four faces of Fe and Ni, work functions were 0.25 to 1.0 eV too low, and Fe's mean surface energy matched measurement; other magnets' are untested."}, "notes": ["The slab was started in the crystal's magnetic order, and no other was tried at the face.", "The surface stress is rough: in our test on one face of a metal, it went from 0.8 to 1.9 N/m with the mesh and the thickness.", "The moments are sizes, for each element's outermost atoms, however deep those lie. Each is within a sphere whose radius is about 0.4 of its atom's shortest bond, so a change in that bond at the face changes the value by that alone.", "The cut leaves half of one plane on each side, and a face that ends in a whole plane can have very different values.", "The cut breaks 48.2 Mg–Mg (2.96 to 3.64 Å) and 1.9 Mg–Co (2.81 Å) bonds per nm², for the two new faces together.", "The slab is bare and stoichiometric. A learned potential (PET-OMat) chose its cut and starting positions, from which r²SCAN relaxed it. A reconstruction may have been missed, and no other thickness was tried.", "The remaining notes are on the crystal's structure and ground state.", "r²SCAN puts the magnetic metals Cr, Fe and Co too low in energy beside many of their compounds, so one that has been made can seem unstable, most of all where that element is among its competing phases.", "r²SCAN can give a metal moments that are too large, or that the real one lacks, and can choose the wrong order."], "values": {"surface_energy_J_per_m2": 0.88, "work_function_eV": 3.54, "tensile_surface_stress_averaged_over_directions_N_per_m": 0.7, "outer_atoms_move_out_from_slab_middle_A": {"Mg": -0.22}, "moment_within_spheres_of_topmost_atoms_μB": {"Co": 1.61}, "their_moment_within_spheres_in_the_crystal_μB": {"Co": 1.29}}, "structure": {"cell": {"a": 12.356, "b": 8.732, "c": 5.615, "beta": 102}, "sites": [["Mg", "2a", 0, 0, 0], ["Mg", "4i", 0.2164, 0, 0.3744], ["Mg", "4i", 0.3874, 0, 0.0842], ["Mg", "8j", 0.0763, 0.2871, 0.3142], ["Mg", "8j", 0.1705, 0.1709, 0.806], ["Co", "2c", 0, 0, 0.5]], "relaxed_in": "r²SCAN", "starting_structure": "a calculated one from the Open Quantum Materials Database", "slab": {"atoms": 56, "thickness_A": 11.0, "surface_cell": {"a": 8.73, "b": 12.36, "gamma": 90.0}}}, "ground_state": {"method": "r²SCAN", "program": "dft", "energy_above_hull_meV_per_atom": 51, "magnetic_order": "antiferromagnetic"}, "notes_on_the_results": {"notes": ["Another cut of this face gives 0.88 J/m², as the mean of its two sides."]}, "run_times": {"this_property": ["The learned potential PET-OMat, first guess at the structure, which DFT may not use (28 atoms): 11 s on 4 vCPUs (AMD EPYC).", "The learned potential PET-OMat, screening and relaxations of candidate slabs, 4 runs: from 56 s (at most 96 atoms, 1 face) to 4.3 min (at most 133 atoms, 4 faces) on 16 vCPUs, summing to 10 min.", "r²SCAN relaxation in a fixed cell, 4 runs (spin-polarised, cell with vacuum): from 2.8 min (28 atoms, 35 k-points, 5 steps) to 5.7 min (56 atoms, 15 k-points, 5 steps) on 16 vCPUs (Intel Xeon), summing to 16 min.", "r²SCAN single point, 7 runs (spin-polarised): from 2.8 min (28 atoms, 420 k-points) to 5.4 min (56 atoms, 35 k-points, cell with vacuum) on 16 vCPUs (Intel Xeon), summing to 30 min.", "Together these used 15 vCPU-hours.", "These runs were for 4 cuts of its faces together."]}}